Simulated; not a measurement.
{"formula": "C18H21O6P", "space_group": "P1", "property": "band gap", "method": {"name": "HSE06, without phonons or spin–orbit coupling, but for the values that name the coupling", "program": "dft", "known_error": "In our tests on crystals of molecules or rare-gas atoms, HSE06's gap was 2 to 4.6 eV narrower than our G₀W₀'s and 3.8 narrower than one measured band gap, though 0.3 above one edge of absorption."}, "notes": ["Coordinates of k are in the reciprocal axes of the conventional cell."], "caution": "The crystal's structure or ground state is in some doubt; see the notes after the results.", "structure": {"cell": {"a": 7.116, "b": 7.706, "c": 8.388, "alpha": 70.85, "beta": 87.49, "gamma": 77.8}, "sites": [["C", "1a", 0, 0, 0], ["C", "1a", -0.068, 0.9475, 0.1784], ["C", "1a", 0.0163, 0.3063, 0.3745], ["C", "1a", 0.0665, 0.5332, 0.7162], ["C", "1a", 0.0831, 0.3561, 0.2097], ["C", "1a", 0.1628, 0.6588, 0.7741], ["C", "1a", 0.1232, 0.1528, 0.4991], ["C", "1a", 0.2525, 0.2526, 0.17], ["C", "1a", 0.2921, 0.0493, 0.4584], ["C", "1a", 0.3569, 0.098, 0.2941], ["C", "1a", 0.492, 0.4547, 0.4427], ["C", "1a", 0.5511, 0.8584, 0.9646], ["C", "1a", 0.6039, 0.7425, 0.8713], ["C", "1a", 0.5939, 0.359, 0.6113], ["C", "1a", 0.6165, 0.572, 0.1454], ["C", "1a", 0.644, 0.5561, 0.9889], ["C", "1a", 0.6492, 0.4327, 0.3167], ["C", "1a", 0.8349, 0.4219, 0.4169], ["H", "1a", -0.0118, 0.1518, 0.95], ["H", "1a", 0.0027, 0.4771, 0.1135], ["H", "1a", 0.0819, 0.8032, 0.7269], ["H", "1a", 0.1499, 0.9314, 0.9949], ["H", "1a", 0.0746, 0.1152, 0.6276], ["H", "1a", 0.0212, 0.9815, 0.2619], ["H", "1a", 0.1711, 0.6153, 0.9116], ["H", "1a", 0.1467, 0.388, 0.758], ["H", "1a", 0.309, 0.6523, 0.7288], ["H", "1a", 0.3036, 0.2931, 0.0418], ["H", "1a", 0.3747, 0.93, 0.5547], ["H", "1a", 0.3705, 0.393, 0.4333], ["H", "1a", 0.437, 0.6022, 0.4305], ["H", "1a", 0.509, 1.0089, 0.933], ["H", "1a", 0.4874, 0.0133, 0.2659], ["H", "1a", 0.6165, 0.7826, 0.7359], ["H", "1a", 0.6654, 0.2939, 0.3028], ["H", "1a", 0.6859, 0.4265, 0.9605], ["H", "1a", 0.9109, -0.0392, 0.9203], ["H", "1a", 0.7822, 1.0161, 0.1852], ["H", "1a", 0.9189, 0.5387, 0.7581], ["P", "1a", 0.8752, 0.6499, 0.4224], ["O", "1a", 0.0662, 0.5952, 0.5324], ["O", "1a", 0.529, 0.3067, 0.7496], ["O", "1a", 0.5567, 0.7567, 0.1322], ["O", "1a", 0.7079, 0.7559, 0.4846], ["O", "1a", 0.7883, 0.333, 0.5918], ["O", "1a", 0.9435, 0.7449, 0.2397]], "relaxed_in": "r²SCAN+rVV10", "starting_structure": "a measured one from the Crystallography Open Database"}, "values": {"band_gap_eV": 4.99, "gap_type": "indirect, but nearly direct", "valence_top_at": "zone-boundary point k = (0, 0, 0.5)", "conduction_bottom_at": "zone-boundary point k = (0.5, 0, −0.5)", "least_direct_gap_eV": 5.01, "least_direct_gap_at": "zone-boundary point k = (0.5, 0.5, 0)", "band_gap_with_spin_orbit_eV": 4.99}, "ground_state": {"method": "r²SCAN+rVV10", "program": "dft", "energy_above_hull_meV_per_atom": 200, "band_gap_eV": 4.12, "magnetic_order": "none"}, "notes_on_the_results": {"notes": ["Spin–orbit coupling doesn't change the gap in r²SCAN on this structure, and so is taken not to change HSE06's.", "The remaining notes are on the crystal's structure and ground state.", "The crystal's relaxation moved far from the starting structure."]}, "run_times": {"this_property": ["HSE06 single point with band energies (46 atoms, 18 k-points, bands at 7 k-points): 37 s on 16 vCPUs (AMD EPYC).", "r²SCAN single point, 2 runs (46 atoms): 8 s (24 k-points) and 24 s (96 k-points) on 16 vCPUs (AMD EPYC).", "r²SCAN single point with band energies, 2 runs (46 atoms, 24 k-points): 24 s (bands at 53 k-points) and 34 s (bands at 114 k-points) on 16 vCPUs (AMD EPYC).", "r²SCAN+SOC single point with band energies (46 atoms, 24 k-points, with a search for the band edges over many further k-points): 2.5 min on 16 vCPUs (AMD EPYC).", "Together these used 73 vCPU-minutes.", "Of these, the runs added for a study of the band edges with spin–orbit coupling (methods run: r²SCAN, r²SCAN+SOC) used 63 vCPU-minutes.", "A calculation may also rest on runs that weren't added for it."]}}